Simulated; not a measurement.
{"material": "amorphous Sn₅₀In₁₈Si₁₈Ga₁₄ oxide", "nominal_atomic_percent": {"Ga": 4.93, "In": 6.34, "O": 64.79, "Si": 6.34, "Sn": 17.61}, "how_its_cells_were_made": "The learned potential PET-MAD-S 1.6 cooled 6 melts of about 100 atoms (starting temperature 3200 to 3800 K) at 70 to 84 K/ps, with its pressure corrected to DFT's, to 45% of their starting temperature, and then to 300 K in a few ps. VASP, in r²SCAN+rVV10 without spin, then relaxed each glass's atoms and volume at 0 K. Springs kept the hot anions from pairing. So fast a quench leaves more disorder than a real glass has, and the composition may really crystallise or unmix.", "cell": "Number 6 of 6. One cell's values scatter about the glass's.", "atoms_in_the_cell": {"Ga": 6, "In": 6, "O": 64, "Si": 6, "Sn": 17}, "structure": {"method": "A learned potential's quench, last relaxed in r²SCAN+rVV10 by our DFT code.", "cubic_cell_side_angstrom": 10.737, "positions_angstrom": {"Ga": [[8.3, 3.34, 4.61], [4.5, 10.55, 10.66], [9.92, 0.85, 5.56], [4.5, 1.1, 8.1], [4.71, 7.41, 7.42], [0.44, 3.58, 6.76]], "In": [[1.79, 1.16, 0.02], [6.54, 9.65, 8.23], [4.34, 3.51, 10.21], [3.91, 3.82, 6.96], [0.14, 6.76, 3.09], [7.66, 10.52, 3.76]], "O": [[3.38, 1.78, 6.85], [9.33, 6.73, 1.67], [10.34, 0.53, 10.64], [2.95, 4.44, 8.75], [7.15, 4.76, 3.84], [7.4, 8.97, 2.53], [8.05, 0.69, 1.19], [2.95, 6.11, 0.14], [6.71, 5.87, 1.57], [0.14, 5.33, 7.78], [8.61, 9.83, 8.2], [6.26, 0.06, 10.21], [0.53, 5.51, 10.5], [1.67, 0.08, 1.88], [6.38, 2.66, 0.43], [0.8, 6.52, 5.03], [0.05, 2.0, 2.42], [8.48, 3.35, 2.57], [5.53, 10.46, 4.13], [7.76, 6.15, 6.65], [0.21, 4.54, 2.38], [0.62, 0.09, 4.34], [5.61, 8.72, 6.47], [8.11, 1.61, 9.41], [9.74, 4.18, 5.56], [2.33, 3.09, 0.55], [4.56, 8.15, 1.31], [6.19, 0.75, 7.31], [6.1, 7.7, 8.85], [5.34, 5.62, 7.3], [0.86, 7.93, 9.31], [9.07, 6.87, 4.26], [8.86, 6.28, 9.62], [2.03, 4.32, 6.12], [2.42, 5.95, 2.9], [3.04, 8.89, 3.68], [2.62, 9.75, 6.52], [5.63, 5.28, 9.93], [6.91, 3.44, 5.93], [8.66, 1.51, 4.36], [3.83, 1.46, 9.95], [6.01, 7.1, 4.19], [9.0, 9.06, 0.08], [0.06, 2.86, 8.55], [7.99, 4.12, 8.56], [3.34, 1.24, 4.01], [4.33, 10.03, 8.67], [9.9, 10.25, 2.36], [10.65, 10.4, 6.97], [5.78, 2.08, 3.09], [4.53, 4.43, 1.51], [4.39, 4.58, 4.98], [3.14, 7.52, 8.34], [9.71, 3.31, 0.32], [9.0, 1.69, 7.03], [8.73, 9.83, 5.46], [2.78, 9.7, 10.61], [0.7, 1.97, 5.89], [4.35, 0.15, 1.77], [9.92, 7.85, 7.01], [5.32, 2.93, 8.33], [0.96, 7.93, 1.52], [1.37, 0.44, 8.84], [3.72, 7.15, 5.71]], "Si": [[9.4, 9.33, 6.85], [0.41, 0.47, 2.8], [7.18, 1.32, 10.71], [9.3, 10.41, 0.85], [9.95, 3.31, 1.9], [4.69, 0.87, 3.21]], "Sn": [[9.81, 4.42, 9.43], [6.4, 3.79, 2.17], [10.18, 7.47, 0.0], [7.24, 2.44, 7.64], [10.04, 0.9, 8.61], [2.65, 5.72, 4.86], [1.95, 4.82, 1.33], [2.24, 0.7, 5.59], [1.88, 6.1, 9.03], [4.72, 8.62, 4.68], [7.06, 5.94, 8.63], [6.18, 5.43, 5.45], [2.3, 9.4, 8.51], [7.66, 7.08, 2.86], [2.72, 8.95, 1.75], [4.92, 6.34, 0.71], [9.74, 6.17, 6.05]]}}, "density": {"method": "The volume that VASP's r²SCAN+rVV10 gave after the learned potential's quench.", "known_error": "It was 4% from the measured density (root mean square) in 45 oxide glasses and dense films.", "g_per_cm3": 5.79}, "thermal_conductivity": {"method": "Calculated by the harmonic theory of Allen and Feldman, in r²SCAN+rVV10 without spin, by our plane-wave PAW DFT code. That relaxed the cell's atoms again at its volume, to 0.003 eV/Å, and found its force constants by perturbation theory, at 500 eV and Γ. They were interpolated to 4×4×4 wavevectors, with the long-ranged forces of the Born charges. A mode's diffusivity sums its couplings to the others by the heat flux, and we gave that sum's delta function a Gaussian's standard deviation of 1.2 meV, which is four spacings of the lower half of the modes. The modes have Bose–Einstein statistics, and the structure is frozen at every temperature. Anharmonicity, the long free paths of sound waves, any electrons' heat and a film's interfaces are left out.", "known_error": "It usually reads low, and it failed its check on films. For about 55 bulk oxide glasses at room temperature, it gave a median 0.8 of the measured value, and 0.65 to 1.1 for eight in ten. About a quarter of those were measured as diffusivities, which we multiplied by our own heat capacities. For 19 oxide and nitride films the median was 0.8 too, but that range was 0.5 to 1.6, and it predicted the changes between one laboratory's films no better than assuming none. In–Zn and In–Ga–Zn oxides read 0.45 to 0.75, and no oxide of Hf or Zr could be checked. Other temperatures are nearly unchecked, and the cold values can be much lower still, as Si₃N₄'s was at 100 K.", "at_300_k_w_per_m_k": 0.734, "along_x_y_and_z_at_300_k_w_per_m_k": [0.775, 0.722, 0.704], "by_temperature_w_per_m_k": {"100 K": 0.391, "150 K": 0.527, "200 K": 0.621, "250 K": 0.687, "300 K": 0.734, "400 K": 0.791, "500 K": 0.824, "600 K": 0.843}}, "dielectric_response": {"method": "Perturbation theory in r²SCAN+rVV10 by our DFT code, on a shifted 2×2×2 mesh, with the ions' part from the harmonic modes at Γ. One soft mode can dominate that part in a cell.", "known_error": "These weren't themselves checked against measurements. In 356 oxide cells both constants were a median 2% above those of a method in VASP, whose static constant erred by about 25% against measured oxides. That one was 1.6 to 1.8 times too high for five of nine films with much La or Zr, and only 0.4 to 0.6 of the four highest measured constants, those of Nb₂O₅, SrTa₂O₆, LaLuO₃ and a bismuth borate.", "electronic_dielectric_constant": 3.79, "static_dielectric_constant": 11.7, "mean_born_charges_e": {"Ga": 3.05, "In": 3.31, "O": -2.0, "Si": 3.43, "Sn": 4.07}}, "run_times": ["r²SCAN+rVV10 relaxation, perturbation theory with a field and Allen–Feldman sums in our DFT code (99 atoms): 624 s on 16 vCPUs (AMD EPYC)."]}